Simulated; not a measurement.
{"formula": "Hf2ON2", "space_group": "I4/mmm", "property": "self-trapping of a carrier as a small polaron", "of": {"carrier": "hole"}, "method": {"name": "r²SCAN supercell at one k-point, searched from several distortions in PBEsol, with the carrier's self-interaction avoided by taking its energy from an orbital of the distorted, neutral cell and its forces from a run with a twentieth of it", "program": "VASP 6.6.1, with our DFT code for the permittivities", "known_error": "In 34 cases in oxides and halides, of which only three were free holes, it agreed with measurement on whether a carrier traps itself."}, "notes": ["A starting distortion around a single atom was calculated for N and O, and for no other element.", "The values leave out spin–orbit coupling.", "The remaining notes are on the crystal's structure and ground state.", "The gap in r²SCAN is typically 20 to 30% too narrow, by our tests."], "values": {"trapping_energy_eV": 0.0}, "structure": {"cell": {"a": 3.991, "c": 10.852}, "sites": [["Hf", "4e", 0, 0, 0.179], ["O", "2a", 0, 0, 0], ["N", "4d", 0, 0.5, 0.25]], "relaxed_in": "r²SCAN", "starting_structure": "a calculated one from the Open Quantum Materials Database"}, "ground_state": {"method": "r²SCAN", "program": "our DFT code", "energy_above_hull_meV_per_atom": 46, "magnetic_order": "none"}, "notes_on_the_results": {"notes": ["The supercell has 60 atoms, and its images lie 10.9 Å apart. In that cell, at one mean-value k-point, away from Γ, VASP relaxed two starting distortions with PBEsol, in which none bound the hole, and then the likeliest of them with r²SCAN. In r²SCAN, at that k-point, the undistorted cell's highest filled orbital is 80% on N and 20% on Hf, counting only what lies within spheres about the atoms.", "No self-trapped hole was found. From the likeliest starting structure it spread too far to count as localised in both functionals, even when the forces that it exerts on the atoms were artificially increased. So the trapping energy is given as 0. A large polaron, wider than the cell, isn't ruled out.", "The remaining notes are on the crystal's structure and ground state.", "The crystal's relaxation began in space group C2/m with 5 atoms in the primitive cell, and ended within 0.03 Å of the higher symmetry of space group I4/mmm.", "The crystal lies 46 meV per atom above another structure of this formula, one from the Materials Project in space group P1."]}, "run_times": {"this_property": ["Our DFT code, r²SCAN single point, 2 runs (5 atoms): 4 s (128 k-points) and 6 s (512 k-points) on 4 vCPUs (AMD EPYC).", "Our DFT code, r²SCAN DFPT Γ-point phonons, permittivity and Born charges with their ground state (5 atoms, 192 k-points, 768-point k-mesh for the field's response in a reduced basis, 2,160-point k-mesh for the sum of the electric susceptibility): 2.3 min on 16 vCPUs (AMD EPYC).", "pydefect, finite-size charge corrections, 2 runs: 2 to 3 s each on 4 vCPUs."]}}